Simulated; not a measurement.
{"formula": "La3RhAu", "space_group": "Cmcm", "property": "orbital make-up of the electronic states", "method": {"name": "r²SCAN, with Löwdin's projections of the states", "program": "our DFT code", "known_error": "In our tests on 61 crystals, our DFT code and VASP agreed within 0.05 eV on a centre and 1 point on a share nine times in ten, but another choice of orbitals often changes a share by 10 to 60% of itself, and typically moves a centre by 0.1 eV, or by 0.3 for an early metal's d and 0.7 for a metal's p."}, "notes": ["Our DFT code projects the states on free atoms' orbitals, made orthogonal by Löwdin's method, and our own script averages over energy, so counts and shares are approximate.", "A shell's centre is the mean energy of the middle 80% of its filled states, over all its element's atoms, and its marks are the means around their 10% and 90% points. Its count includes its share of the bonds, so a formally empty shell has one too.", "Energies are from the Fermi level, and states are counted down to −12 eV, or −17 for La 5d. A shell may have gaps between its marks, so its centre is a mean and needn't be a level. Weight in a distant band can pull a mark far out, and the centre too.", "Densities of states are of both spins, and are converged to about 5%, except beside narrow peaks and in dips. Those at the Fermi level are averaged over about 0.1 eV, so beside a steep edge they take in its tail.", "The rest of the states lies in shells that aren't named, such as most elements' outer s, or in no orbital, as between the atoms. Most metals' empty p shells aren't projected on, so their neighbours' counts and shares take in part of that weight.", "The d shell of La is wide enough to take in part of the neighbours' states, so its weight in the filled states and at the Fermi level can be too high.", "The f shell of La is empty in the free atom, so its count is mixed in from other states, and its weight in the filled states and at the Fermi level depends much on the projection.", "These states are calculated without spin–orbit coupling, which would split Au 5d."], "caution": "The crystal's structure or ground state is in some doubt; see the notes after the results.", "values": {"filled_shells": {"La 5d": {"electrons_per_atom": 2.1, "centre_eV": -1.92, "lower_mark_eV": -4.5, "upper_mark_eV": -0.2}, "La 4f": {"electrons_per_atom": 0.2, "centre_eV": -2.02, "lower_mark_eV": -4.2, "upper_mark_eV": -0.2}, "Rh 4d": {"electrons_per_atom": 8.3, "centre_eV": -2.93, "lower_mark_eV": -3.4, "upper_mark_eV": -2.5}, "Au 5d": {"electrons_per_atom": 9.5, "centre_eV": -4.95, "lower_mark_eV": -5.1, "upper_mark_eV": -4.8}}, "states_at_the_fermi_level_per_eV_per_atom": 0.86, "mean_states_per_eV_per_atom_in_ranges_from_the_fermi_level": {"−1.5 to 0 eV": 0.61, "−0.3 to 0 eV": 0.8, "0 to 0.3 eV": 0.99, "0 to 1.5 eV": 1.46}, "shares_at_the_fermi_level_percent": {"La 5d": 68, "La 4f": 7, "Rh 4d": 4, "Au 5d": 1, "the rest": 20}, "states_at_the_fermi_level_per_eV_per_atom_of_its_element": {"La 5d": 0.97, "La 4f": 0.11, "Rh 4d": 0.16, "Au 5d": 0.058}}, "structure": {"cell": {"a": 4.15, "b": 13.545, "c": 10.707}, "sites": [["La", "4c", 0, 0.0798, 0.25], ["La", "8f", 0, 0.3635, 0.0645], ["Rh", "4a", 0, 0, 0], ["Au", "4c", 0, 0.7494, 0.25]], "relaxed_in": "r²SCAN", "starting_structure": "a calculated one from the Alexandria database"}, "ground_state": {"method": "r²SCAN", "program": "our DFT code", "energy_above_hull_meV_per_atom": 25, "magnetic_order": "none"}, "notes_on_the_results": {"notes": ["Within 1.5 eV of the Fermi level the density of states, per eV and atom and averaged over about 0.1 eV, is highest (1.82) at +0.85 eV. Within 1.5 eV of the Fermi level it is lowest (0.42) at −0.90 eV.", "The remaining notes are on the crystal's structure and ground state.", "Another structure of this formula, one built by analogy with a form of La₃RhPb, in space group Pnma, lies 20 meV per atom below the crystal."]}, "run_times": {"this_property": ["Our DFT code, r²SCAN single point with density of states (10 atoms, 324 k-points, 1,734-point k-mesh for the density of states): 59 s on 16 vCPUs (AMD EPYC)."]}}